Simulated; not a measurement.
{"formula": "C18H6Ag2N14", "space_group": "P2_1/c", "property": "orbital make-up of the electronic states", "method": {"name": "r²SCAN+rVV10, with Löwdin's projections of the states", "program": "our DFT code", "known_error": "In our tests on 61 crystals, our DFT code and VASP agreed within 0.05 eV on a centre and 1 point on a share nine times in ten, but another choice of orbitals often changes a share by 10 to 60% of itself, and typically moves a centre by 0.1 eV, or by 0.3 for an early metal's d and 0.7 for a metal's p."}, "notes": ["Our DFT code projects the states on free atoms' orbitals, made orthogonal by Löwdin's method, and our own script averages over energy, so counts and shares are approximate.", "A shell's centre is the mean energy of the middle 80% of its filled states, over all its element's atoms, and its marks are the means around their 10% and 90% points. Its count includes its share of the bonds, so a formally empty shell has one too.", "Energies are from the valence-band top, and states are counted down to −12 eV. A shell may have gaps between its marks, so its centre is a mean and needn't be a level. Weight in a distant band can pull a mark far out, and the centre too.", "The shares of the highest filled and the lowest empty state are means over any states that are degenerate with them. Those within 0.3 eV can differ, since a flatter band nearby can outweigh that state.", "The rest of the states lies in shells that aren't named, such as most elements' outer s, or in no orbital, as between the atoms. Most metals' empty p shells aren't projected on, so their neighbours' counts and shares take in part of that weight."], "caution": "Some of these results are doubtful; see the notes after them.", "structure": {"cell": {"a": 6.708, "b": 8.426, "c": 16.798, "beta": 94.7}, "sites": [["Ag", "4e", 0.2013, 0.1479, 0.4257], ["C", "4e", 0.0121, 0.1251, 0.147], ["C", "4e", 0.024, 0.5195, 0.6071], ["C", "4e", 0.0662, 0.7407, 0.8933], ["C", "4e", 0.0857, 0.1362, 0.227], ["C", "4e", 0.3159, 0.5158, 0.0966], ["C", "4e", 0.3716, 0.5222, 0.1777], ["C", "4e", 0.4415, 0.235, 0.5924], ["C", "4e", 0.4652, 0.1111, 0.712], ["C", "4e", 0.4758, 0.1225, 0.0434], ["N", "4e", 0.0351, 0.6407, 0.5743], ["N", "4e", 0.1292, 0.6291, 0.9273], ["N", "4e", 0.153, 0.1458, 0.2928], ["N", "4e", 0.3496, 0.1136, 0.5538], ["N", "4e", 0.4577, 0.1404, 0.9636], ["N", "4e", 0.482, 0.0147, 0.919], ["N", "4e", 0.5017, 0.2402, 0.6697], ["H", "4e", 0.241, 0.6136, 0.0645], ["H", "4e", 0.3444, 0.625, 0.2137], ["H", "4e", 0.4896, 0.6133, 0.7243]], "relaxed_in": "r²SCAN+rVV10", "starting_structure": "a measured one from the Crystallography Open Database"}, "values": {"filled_shells": {"Ag 4d": {"electrons_per_atom": 9.8, "centre_eV": -1.94, "lower_mark_eV": -4.4, "upper_mark_eV": -0.6}, "C 2p": {"electrons_per_atom": 2.4, "centre_eV": -5.95, "lower_mark_eV": -10.4, "upper_mark_eV": -2.3}, "N 2p": {"electrons_per_atom": 3.4, "centre_eV": -4.53, "lower_mark_eV": -8.2, "upper_mark_eV": -1.4}, "H 1s": {"electrons_per_atom": 0.6, "centre_eV": -6.45, "lower_mark_eV": -9.3, "upper_mark_eV": -3.5}}, "shares_within_0.3_eV_of_the_valence_band_top_percent": {"Ag 4d": 44, "N 2p": 34, "C 2p": 11, "H 1s": 1, "the rest": 11}, "shares_within_0.3_eV_of_the_conduction_band_bottom_percent": {"N 2p": 90, "Ag 4d": 4, "C 2p": 4, "the rest": 3}, "shares_of_the_highest_filled_state_percent": {"Ag 4d": 42, "N 2p": 34, "C 2p": 13, "H 1s": 1, "the rest": 10}, "shares_of_the_lowest_empty_state_percent": {"N 2p": 89, "C 2p": 5, "Ag 4d": 3, "the rest": 3}}, "ground_state": {"method": "r²SCAN+rVV10", "program": "our DFT code", "energy_above_hull_meV_per_atom": 420, "magnetic_order": "none"}, "notes_on_the_results": {"notes": ["What a shell has below the lowest energy that is counted, as in the 2s bands of N, O and F, is left out, so its count can be short. That limit may run through a band here, so the marks and centres of C 2p may depend on it.", "The remaining notes are on the crystal's structure and ground state.", "At its size, the gap in r²SCAN+rVV10 is typically 20 to 40% too narrow, by our tests, and can be under half the real one."]}, "run_times": {"this_property": ["Our DFT code, r²SCAN+rVV10 single point with density of states (80 atoms, 60 k-points, 252-point k-mesh for the density of states): 5.4 min on 16 vCPUs (AMD EPYC)."]}}